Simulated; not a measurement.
{"formula": "Ag2TeO4", "space_group": "Pbam", "property": "orbital make-up of the electronic states", "method": {"name": "r²SCAN, with Löwdin's projections of the states", "program": "our DFT code", "known_error": "In our tests on 61 crystals, our DFT code and VASP agreed within 0.05 eV on a centre and 1 point on a share nine times in ten, but another choice of orbitals often changes a share by 10 to 60% of itself, and typically moves a centre by 0.1 eV, or by 0.3 for an early metal's d and 0.7 for a metal's p."}, "notes": ["Our DFT code projects the states on free atoms' orbitals, made orthogonal by Löwdin's method, and our own script averages over energy, so counts and shares are approximate.", "A shell's centre is the mean energy of the middle 80% of its filled states, over all its element's atoms, and its marks are the means around their 10% and 90% points. Its count includes its share of the bonds, so a formally empty shell has one too.", "What a shell has below the lowest energy that is counted, as in the 2s bands of N, O and F, is left out, so its count can be short.", "Energies are from the Fermi level, and states are counted down to −12 eV, or −17 for Te 5s. A shell may have gaps between its marks, so its centre is a mean and needn't be a level. Weight in a distant band can pull a mark far out, and the centre too.", "Densities of states are of both spins, and are converged to about 5%, except beside narrow peaks and in dips. Those at the Fermi level are averaged over about 0.1 eV, so beside a steep edge they take in its tail.", "The rest of the states lies in shells that aren't named, such as most elements' outer s, or in no orbital, as between the atoms. Most metals' empty p shells aren't projected on, so their neighbours' counts and shares take in part of that weight.", "These states are calculated without spin–orbit coupling, which would split Te 5p.", "The remaining notes are on the crystal's structure and ground state.", "r²SCAN puts Cu's and Ag's filled d levels too high, so such a compound's gap is typically 0.8 to 1.5 eV too narrow, and can close."], "values": {"filled_shells": {"Ag 4d": {"electrons_per_atom": 9.9, "centre_eV": -1.69, "lower_mark_eV": -3.6, "upper_mark_eV": -0.6}, "Te 5s": {"electrons_per_atom": 0.8, "centre_eV": -10.76, "lower_mark_eV": -11.7, "upper_mark_eV": -7.9}, "Te 5p": {"electrons_per_atom": 1.3, "centre_eV": -6.61, "lower_mark_eV": -7.8, "upper_mark_eV": -3.7}, "O 2p": {"electrons_per_atom": 5.0, "centre_eV": -3.81, "lower_mark_eV": -7.2, "upper_mark_eV": -0.8}}, "states_at_the_fermi_level_per_eV_per_atom": null, "mean_states_per_eV_per_atom_in_ranges_from_the_fermi_level": {"−1.5 to 0 eV": 1.18, "−0.3 to 0 eV": 0.57, "0 to 0.3 eV": 0.007, "0 to 1.5 eV": 0.029}, "shares_at_the_fermi_level_percent": {"Ag 4d": 52, "O 2p": 45, "the rest": 2}, "states_at_the_fermi_level_per_eV_per_atom_of_its_element": null}, "structure": {"cell": {"a": 5.646, "b": 10.852, "c": 3.078}, "sites": [["Ag", "4g", 0.0434, 0.3149, 0], ["Te", "2b", 0, 0, 0.5], ["O", "4g", 0.2178, 0.0418, 0], ["O", "4h", 0.119, 0.839, 0.5]], "relaxed_in": "r²SCAN", "starting_structure": "a calculated one from the Alexandria database"}, "ground_state": {"method": "r²SCAN", "program": "our DFT code", "energy_above_hull_meV_per_atom": 44, "magnetic_order": "none"}, "notes_on_the_results": {"notes": ["No value is given for the states at the Fermi level, since the states vary too steeply with energy there for an average to describe them.", "Within 1.5 eV of the Fermi level the density of states, per eV and atom and averaged over about 0.1 eV, is highest (1.68) at −1.00 eV. It stays above half of that from −2.08 to −0.28 eV, which reaches beyond those 1.5 eV. Within 1.5 eV of the Fermi level it is lowest (0.010) at +0.20 eV.", "The remaining notes are on the crystal's structure and ground state.", "The crystal lies 44 meV per atom above another structure of this formula, one from the Materials Project in space group C2/c."]}, "run_times": {"this_property": ["Our DFT code, r²SCAN single point with density of states (14 atoms, 336 k-points, 1,512-point k-mesh for the density of states): 29 s on 16 vCPUs (AMD EPYC)."]}}